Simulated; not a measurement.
{"formula": "C12H8N2O6U", "space_group": "Cc", "property": "band gap", "method": {"name": "HSE06, without phonons or spin–orbit coupling, but for the values that name the coupling", "program": "dft"}, "notes": ["The change that spin–orbit coupling makes to the gap is from HSE06 made self-consistent with it.", "Coordinates of k are in the reciprocal axes of the conventional cell."], "structure": {"cell": {"a": 8.397, "b": 12.395, "c": 11.83, "beta": 98.38}, "sites": [["N", "4a", 0, 0.0228, 0], ["N", "4a", 0.0089, 0.3342, 0.0241], ["H", "4a", 0.0792, 0.3942, 0.1865], ["H", "4a", 0.1085, 0.004, 0.8566], ["H", "4a", 0.1032, 0.239, 0.6215], ["H", "4a", 0.1619, 0.1313, 0.2509], ["H", "4a", 0.159, 0.2874, 0.4235], ["H", "4a", 0.3242, 0.1563, 0.7569], ["H", "4a", 0.3753, 0.0732, 0.9477], ["H", "4a", 0.404, 0.1387, 0.1492], ["U", "4a", 0.2375, 0.4144, 0.9261], ["C", "4a", 0.0164, 0.0568, 0.1089], ["C", "4a", 0.1273, 0.0303, 0.9447], ["C", "4a", 0.1583, 0.1007, 0.1649], ["C", "4a", 0.2176, 0.2206, 0.5941], ["C", "4a", 0.2467, 0.2458, 0.4845], ["C", "4a", 0.275, 0.0701, 0.9956], ["C", "4a", 0.291, 0.1061, 0.1077], ["C", "4a", 0.3396, 0.1729, 0.6692], ["C", "4a", 0.3694, 0.4555, 0.6651], ["C", "4a", 0.3947, 0.219, 0.4537], ["C", "4a", 0.4408, 0.2506, 0.3401], ["C", "4a", 0.483, 0.1454, 0.6311], ["O", "4a", 0.0745, 0.2933, 0.8202], ["O", "4a", 0.1053, 0.4792, 0.3716], ["O", "4a", 0.2478, 0.5034, 0.1063], ["O", "4a", 0.3651, 0.307, 0.9816], ["O", "4a", 0.3759, 0.4223, 0.7663], ["O", "4a", 0.3588, 0.3128, 0.2758]], "relaxed_in": "r²SCAN+rVV10", "starting_structure": "a measured one from the Crystallography Open Database"}, "values": {"band_gap_eV": 4.08, "gap_type": "indirect, but nearly direct", "valence_top_at": "Γ", "conduction_bottom_at": "zone-boundary point k = (0.5, 0.5, 0)", "least_direct_gap_eV": 4.09, "least_direct_gap_at": "Γ", "band_gap_with_spin_orbit_eV": 3.86, "gap_type_with_spin_orbit": "direct, or nearly so", "least_direct_gap_with_spin_orbit_eV": 3.86}, "ground_state": {"method": "r²SCAN+rVV10", "program": "dft", "energy_above_hull_meV_per_atom": 213, "band_gap_eV": 2.41, "band_gap_with_spin_orbit_eV": 2.18, "magnetic_order": "none"}, "notes_on_the_results": {"notes": ["A uranyl group also absorbs light from about 2.5 eV (Skrodzki et al., 2018, Sci. Rep. 8, 11629), by an excitation within the group, which a band gap leaves out.", "The remaining notes are on the crystal's structure and ground state.", "Its volume ends 6% smaller than in the measured structure from which it began. The calculation leaves out thermal and zero-point expansion."]}, "run_times": {"this_property": ["HSE06 single point with band energies (58 atoms, 18 k-points, bands at 7 k-points): 6.3 min on 32 vCPUs (AMD EPYC).", "HSE06 single point with band energies (58 atoms, 8 k-points, bands at 3 k-points): 3.9 min on 16 vCPUs (AMD EPYC).", "HSE06+SOC single point with band energies (58 atoms, 8 k-points, bands at 3 k-points): 2.2 h on 8 vCPUs (AMD EPYC).", "Together these used 22 vCPU-hours."]}}